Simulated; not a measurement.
{"formula": "Ca4MgAl2Si3O14", "space_group": "P1", "property": "Pockels effect", "method": {"name": "r²SCAN perturbation theory for χ⁽²⁾, the Raman tensors, the Born charges and the vibrations at Γ, in a clamped cell at 0 K and at low optical frequency", "program": "The DFT code, with our own scripts for combining those by Veithen, Gonze and Ghosez's formula", "known_error": "In our tests on ten bulk crystals with gaps over 1.5 eV in r²SCAN, a main entry was typically 16% from the measured one and 0.6 to 1.3 times it, but three or four times off against films of AlN and GaN, and other entries were rougher."}, "notes": ["r is in Voigt's notation, with x, y and z along a, b and c. Symmetry gives the entries that aren't listed, and all change sign in the inverted crystal.", "Each largest value is over all polarisations of the light and directions of the field. The field's sense, which isn't given, is the one that makes r positive, and its parts' signs follow that.", "A field E changes the refractive index n by −n³rE/2.", "The electrons' and the ions' parts are given for the six largest entries only.", "The remaining notes are on the crystal's structure and ground state.", "The gap in r²SCAN is typically 20 to 30% too narrow, by our tests."], "structure": {"cell": {"a": 5.023, "b": 7.742, "c": 7.777, "alpha": 90.12, "beta": 89.68, "gamma": 89.62}, "sites": [["Ca", "1a", 0, 0, 0], ["Ca", "1a", 0.0238, 0.3421, 0.332], ["Ca", "1a", 0.0233, 0.849, 0.5247], ["Ca", "1a", 0.0347, 0.5292, 0.8442], ["Mg", "1a", 0.5222, 0.1776, 0.6641], ["Al", "1a", 0.5291, 0.6765, 0.1741], ["Al", "1a", 0.5688, 0.8137, 0.8133], ["Si", "1a", 0.4626, 0.0313, 0.3042], ["Si", "1a", 0.4741, 0.3224, 0.0303], ["Si", "1a", 0.585, 0.5349, 0.5222], ["O", "1a", 0.2275, 0.8096, 0.8139], ["O", "1a", 0.266, 0.5389, 0.5169], ["O", "1a", 0.3056, 0.0904, 0.477], ["O", "1a", 0.3316, 0.2924, 0.8483], ["O", "1a", 0.3312, 0.4989, 0.1093], ["O", "1a", 0.3242, 0.8483, 0.2467], ["O", "1a", 0.3469, 0.168, 0.1556], ["O", "1a", 0.7083, 0.6628, 0.6683], ["O", "1a", 0.7283, 0.6058, 0.3442], ["O", "1a", 0.7257, 0.7455, 0.0046], ["O", "1a", 0.7294, 0.3513, 0.5545], ["O", "1a", 0.7383, 0.9995, 0.7567], ["O", "1a", 0.7804, 0.0276, 0.3053], ["O", "1a", 0.792, 0.3239, 0.039]], "relaxed_in": "r²SCAN", "starting_structure": "a calculated one from the Materials Project"}, "values": {"largest_r_pm_per_V": 1.56, "largest_n3r_pm_per_V": 7.23, "largest_n3r_over_the_permittivity_along_the_field_pm_per_V": 0.65, "of_the_largest_r": {"light_polarised": "at θ = 38° from z and φ = −40° from x", "field": "at θ = 20° from z and φ = 30° from x", "electrons_part_pm_per_V": 0.24, "ions_part_pm_per_V": 1.31, "clamped_permittivity_along_the_field": 11.9, "vibrations_that_give_most": [{"frequency_cm-1": 54, "part_pm_per_V": 0.67, "kinetic_energy": "58% on O and 35% on Ca"}, {"frequency_cm-1": 130, "part_pm_per_V": 0.44, "kinetic_energy": "69% on Ca and 24% on O"}]}, "of_the_largest_n3r_over_the_permittivity": {"light_polarised": "at θ = 32° from z and φ = −42° from x", "field": "at θ = 47° from z and φ = 11° from x", "refractive_index": 1.669, "r_pm_per_V": 1.38, "electrons_part_pm_per_V": 0.23, "ions_part_pm_per_V": 1.15, "clamped_permittivity_along_the_field": 9.89, "vibrations_that_give_most": [{"frequency_cm-1": 54, "part_pm_per_V": 0.64, "kinetic_energy": "58% on O and 35% on Ca"}, {"frequency_cm-1": 130, "part_pm_per_V": 0.31, "kinetic_energy": "69% on Ca and 24% on O"}]}, "r_pm_per_V": {"r53": 0.81, "r33": 0.75, "r31": 0.57, "r23": 0.45, "r12": 0.42, "r43": -0.38, "r62": -0.33, "r42": -0.31, "r11": -0.29, "r21": -0.28, "r41": -0.21, "r63": -0.18, "r52": -0.14, "r51": 0.1, "r13": 0.1, "r32": -0.09, "r22": 0.06, "r61": -0.04}, "electrons_parts_pm_per_V": {"r53": 0.13, "r33": 0.09, "r31": 0.13, "r23": -0.04, "r12": 0.04, "r43": -0.08}, "ions_parts_pm_per_V": {"r53": 0.68, "r33": 0.66, "r31": 0.44, "r23": 0.48, "r12": 0.38, "r43": -0.31}, "refractive_indices_for_light_polarised": {"at θ = 63° from z and φ = −97° from x": 1.666, "at θ = 59° from z and φ = 11° from x": 1.67, "at θ = 43° from z and φ = 141° from x": 1.673}}, "ground_state": {"method": "r²SCAN", "program": "dft", "energy_above_hull_meV_per_atom": 35, "magnetic_order": "none"}, "notes_on_the_results": {"notes": ["The electrons' response keeps r²SCAN's own gap, which is about 5.1 eV on its k-mesh, though a mesh can miss the band edges. The cell is clamped, as above its acoustic resonances, so the part that a piezoelectric strain adds is left out.", "An assumed error of 0.06 eV/Å² in the force constants could change the largest r by about 0.21 pm/V.", "The product n³r is largest for about the same light and field as r.", "An assumed error of 0.06 eV/Å² in the force constants could change the r in the largest n³r over the permittivity by about 0.21 pm/V."]}, "run_times": {"this_property": ["r²SCAN DFPT Raman tensors and χ⁽²⁾ with their ground state (24 atoms, 12 k-points, 36-point k-mesh for the density and further k-points of its own for the field's response): 2.6 min on 16 vCPUs (Intel Xeon).", "r²SCAN DFPT Γ-point phonons, permittivity and Born charges with their ground state (24 atoms, 36 k-points, further k-points of its own for the field's response): 3.2 min on 16 vCPUs (Intel Xeon).", "Together these used 93 vCPU-minutes."]}}